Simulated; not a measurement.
{"formula": "TiNb2O7", "space_group": "P1", "property": "effective masses", "method": {"name": "r²SCAN without spin–orbit coupling or phonons, as the bare bands' conductivity masses, averaged over each edge's carriers at 300 K", "program": "The DFT code and BoltzTraP2 26.3.1", "known_error": "We have no test on bands as narrow as its holes', whose masses depend strongly on the functional, and whose real carriers often hop as small polarons, while in our tests the electrons' masses of 12 semiconductors were 8% off HSE06's."}, "notes": ["A carrier's mass is the harmonic mean over directions.", "The distance to the next band is the least at one k-point, among the states within 0.1 eV of the edge.", "A density-of-states mass gives the effective density of states at 300 K, and can lie under the conductivity mass where a band isn't parabolic.", "Values are capped at 50 mₑ. A heavier mass is only rough, and the interpolation's noise can make it far too light.", "Coordinates of k are in the reciprocal axes of the conventional cell.", "The remaining notes are on the crystal's structure and ground state.", "The gap in r²SCAN is typically 20 to 30% too narrow, by our tests."], "structure": {"cell": {"a": 7.596, "b": 10.395, "c": 11.296, "alpha": 66.68, "beta": 80.31, "gamma": 79.5}, "sites": [["Ti", "1a", 0, 0, 0], ["Ti", "1a", 0.09, 0.6432, 0.0009], ["Ti", "1a", 0.3568, 0.2222, 0.3761], ["Ti", "1a", 0.4859, 0.3315, 0.7368], ["Ti", "1a", 0.5917, 0.6299, 0.0126], ["Ti", "1a", 0.7965, 0.0729, 0.7466], ["Nb", "1a", 0.044, 0.4879, 0.3581], ["Nb", "1a", 0.299, 0.0716, 0.7389], ["Nb", "1a", 0.3929, 0.6941, 0.7451], ["Nb", "1a", 0.4045, 0.3718, 0.0124], ["Nb", "1a", 0.428, 0.8642, 0.3731], ["Nb", "1a", 0.5015, 0.9967, 0.0039], ["Nb", "1a", 0.5365, 0.4885, 0.3744], ["Nb", "1a", 0.8519, 0.2131, 0.3892], ["Nb", "1a", 0.8874, 0.7116, 0.7405], ["Nb", "1a", 0.9064, 0.3718, 0.014], ["Nb", "1a", 0.933, 0.8576, 0.3578], ["Nb", "1a", 0.9824, 0.3363, 0.7343], ["O", "1a", 0.0076, 0.4155, 0.5598], ["O", "1a", 0.0308, 0.1042, 0.777], ["O", "1a", 0.0489, 0.8209, 0.9901], ["O", "1a", 0.071, 0.5501, 0.1757], ["O", "1a", 0.0921, 0.2677, 0.3766], ["O", "1a", 0.1309, 0.6885, 0.7964], ["O", "1a", 0.1471, 0.4245, 0.995], ["O", "1a", 0.1893, 0.8544, 0.3795], ["O", "1a", 0.2442, 0.2827, 0.7497], ["O", "1a", 0.2579, 0.0193, 0.9535], ["O", "1a", 0.3021, 0.4344, 0.3711], ["O", "1a", 0.3199, 0.157, 0.5655], ["O", "1a", 0.341, 0.8847, 0.7584], ["O", "1a", 0.3581, 0.6022, 0.9715], ["O", "1a", 0.3821, 0.2906, 0.1874], ["O", "1a", 0.4019, 0.0411, 0.3894], ["O", "1a", 0.4171, 0.7538, 0.572], ["O", "1a", 0.4329, 0.4846, 0.7899], ["O", "1a", 0.4577, 0.2204, 0.9568], ["O", "1a", 0.4683, 0.9523, 0.1782], ["O", "1a", 0.489, 0.6699, 0.3602], ["O", "1a", 0.5089, 0.4105, 0.5646], ["O", "1a", 0.5318, 0.1024, 0.7777], ["O", "1a", 0.5486, 0.8166, 0.9936], ["O", "1a", 0.57, 0.5482, 0.181], ["O", "1a", 0.5917, 0.2667, 0.3781], ["O", "1a", 0.6308, 0.6885, 0.7926], ["O", "1a", 0.6458, 0.4268, 0.9962], ["O", "1a", 0.6932, 0.8424, 0.3799], ["O", "1a", 0.7422, 0.2829, 0.7512], ["O", "1a", 0.7587, 0.0199, 0.9517], ["O", "1a", 0.8007, 0.4383, 0.3711], ["O", "1a", 0.8214, 0.1572, 0.5728], ["O", "1a", 0.8392, 0.8919, 0.7567], ["O", "1a", 0.8579, 0.6032, 0.9727], ["O", "1a", 0.883, 0.2901, 0.188], ["O", "1a", 0.8921, 0.035, 0.3902], ["O", "1a", 0.919, 0.758, 0.5703], ["O", "1a", 0.9322, 0.4894, 0.7892], ["O", "1a", 0.9565, 0.2219, 0.9565], ["O", "1a", 0.965, 0.9528, 0.1721], ["O", "1a", 1.0054, 0.6673, 0.3586]], "relaxed_in": "r²SCAN", "starting_structure": "a calculated one from the Materials Project"}, "values": {"electron_mass_mₑ": 1.0, "electron_masses_by_direction_mₑ": {"along a": 0.52, "at 11° from the normal to the ac plane": 1.4, "at 15° from c": 2.5}, "electron_density_of_states_mass_mₑ": 1.2, "effective_density_of_conduction_states_at_300_K_per_cm3": 3.1e+19, "conduction_bottom_at": "Γ", "distance_to_the_next_conduction_band_eV": 0.27, "hole_mass_mₑ": 12, "hole_masses_by_direction_mₑ": {"along a": 4.4, "at 9° from the normal to the ab plane": "over 50", "at 13° from the normal to the ac plane": "over 50"}, "hole_density_of_states_mass_mₑ": 9.8, "effective_density_of_valence_states_at_300_K_per_cm3": 7.7e+20, "valence_top_at": "zone-boundary point k = (0, 0.5, 0)", "distance_to_the_next_valence_band_eV": 0.03}, "ground_state": {"method": "r²SCAN", "program": "dft", "energy_above_hull_meV_per_atom": 5, "magnetic_order": "none"}, "notes_on_the_results": {"notes": ["The valence band comes within 0.02 eV of its top at Γ too.", "Holes, whose edge lies at the zone-boundary point k = (0, 0.5, 0): 4.42 mₑ along a, 57 at 9° from the normal to the ab plane and 230 at 13° from the normal to the ac plane, with a harmonic mean of 12.1. Their band comes within 0.02 eV of that edge at Γ, where the gap counts as direct. Their density-of-states mass, with all bands and valleys, is 9.81 mₑ. At the edge's own wavevector, the next band lies 0.10 eV lower. Among the states within 0.1 eV of the edge, that vertical distance falls to about 0.03 eV."]}, "run_times": {"this_property": ["r²SCAN single point with band energies, 5 runs (60 atoms, 12 k-points): from 95 s (bands at 37 k-points) to 12 min (bands at 320 k-points) on 16 vCPUs, summing to 34 min.", "BoltzTraP2, band interpolation and Boltzmann transport (60 atoms, 12 bands, 553 irreducible k-points): 5 s on 4 vCPUs (Intel Xeon).", "Together these used 9.0 vCPU-hours."]}}